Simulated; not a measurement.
{"formula": "KGdSe4", "space_group": "P4/nbm", "property": "Mössbauer parameters", "of": {"nucleus": "155Gd"}, "method": {"name": "r²SCAN+rVV10", "program": "dft", "known_error": "In our tests its isomer shifts missed 17 measured ones by 0.02 mm/s on average, of a range of 0.7."}, "notes": ["The parameters are for atoms at rest. Velocities are for the γ ray of 86.5 keV. The coupling is eQVzz, for the ground level's tabulated quadrupole moment Q of +1270 mb (Stone, IAEA, INDC(NDS)-0833, 2021).", "The isomer shift is against a source in SmPd₃, from the density at the nucleus by a straight line that is fitted to the measured shifts of 17 sites. Thirteen of those sites are in closely related silicides, and none is in an oxide. In our tests on three metals, Vzz was 0.4 to 1.6 times the measured one.", "Spin–orbit coupling is left out, which can move the gradients at and beside Gd. In our tests it moved some heavy elements' by next to nothing, and Bi's in Bi₂Se₃ by over half.", "The gradients are those of the magnetic state, whose order, uneven filling of the orbitals or slight distortion can give a site a gradient or an asymmetry that the structure's symmetry forbids.", "The remaining notes are on the crystal's structure and ground state.", "r²SCAN+rVV10 can choose the wrong magnetic order, or give one to a crystal that really has none."], "caution": "The crystal's structure or ground state is in some doubt; see the notes after the results.", "structure": {"origin_choice": 2, "cell": {"a": 6.265, "c": 8.181}, "sites": [["K", "2a", 0.25, 0.25, 0], ["Gd", "2b", 0.25, 0.25, 0.5], ["Se", "8m", 0.1147, 0.8853, 0.2876]], "relaxed_in": "r²SCAN+rVV10", "starting_structure": "a calculated one, made by putting other elements into a structure from the Materials Project or the Crystallography Open Database and relaxing it with the learned potential PET-OMat"}, "values": {"sites": {"Gd": {"isomer_shift_mm_per_s": 0.58, "quadrupole_coupling_mm_per_s": 1.25, "Vzz_1e21_V_per_m2": 2.85, "asymmetry": 0, "Vzz_axis": "along c"}}}, "ground_state": {"method": "r²SCAN+rVV10", "program": "dft", "energy_above_hull_meV_per_atom": 0, "magnetic_order": "antiferromagnetic"}, "notes_on_the_results": {"notes": ["No hyperfine field is given, since in our tests at Eu and Gd its contact part was 3 to 8 times the whole measured field.", "The remaining notes are on the crystal's structure and ground state.", "At its size, the gap in r²SCAN+rVV10 is typically 20 to 40% too narrow, by our tests, and can be under half the real one."]}, "run_times": {"this_property": ["r²SCAN+rVV10 single point with electric field gradients (12 atoms, 108 k-points, spin-polarised): 3.8 min on 4 vCPUs (Intel Xeon)."]}}